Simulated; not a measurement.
{"formula": "C16H12Cl2F2N2", "space_group": "P2_1/c", "property": "relaxed structure and formation energy", "method": {"name": "r²SCAN+rVV10", "program": "dft", "known_error": "On molecular and organic crystals with hydrogen in our tests, none with a Hubbard U, it put 14 formation energies 0.1 eV per atom below their measured enthalpies, and made volumes 5% too small, on average. Its competing phases and elements may have used any of our builds. Put on one zero, their energies agreed within 0.13 meV per atom in nine of ten, but about one magnetic run in fifty ended in another state."}, "notes": ["The hull is built from a list of measured and predicted phases of these elements, in the same method. Most of those were relaxed by a learned potential and then loosely by DFT, which in a few left the potential's cell as it was.", "The formation energy leaves out zero-point energy, which matters with so much hydrogen.", "The cohesive energy is relative to free atoms, and not to free molecules.", "An organic compound can lie far above the hull and still keep, since its bonds change only over high barriers.", "The groups are judged by their atoms' distances, and leave out bonds to metals.", "A label such as C1 counts that element's sites, in the structure's order.", "The formation energy is relative to graphite, H₂ molecules, N₂ molecules, Cl₂ molecules and F₂ molecules.", "Our list of phases has no other structure of this formula, so none was compared.", "In a crystal of molecules, the gap in r²SCAN+rVV10 was typically 35 to 45% narrower than by G₀W₀ in our tests."], "structure": {"cell": {"a": 7.057, "b": 11.29, "c": 10.278, "beta": 121.07}, "sites": [["C", "4e", 0.1171, 0.0178, 0.0626], ["C", "4e", 0.1968, 0.0333, 0.3108], ["C", "4e", 0.2318, 0.6326, 0.9846], ["C", "4e", 0.2386, 0.5117, 0.9569], ["C", "4e", 0.2621, 0.6719, 0.1218], ["C", "4e", 0.2784, 0.0675, 0.5723], ["C", "4e", 0.2989, 0.5909, 0.2347], ["C", "4e", 0.3059, 0.0292, 0.7093], ["H", "4e", 0.1314, 0.1149, 0.0689], ["H", "4e", 0.1894, 0.1298, 0.2971], ["H", "4e", 0.1983, 0.6938, 0.8939], ["H", "4e", 0.2338, 0.516, 0.5314], ["H", "4e", 0.2537, 0.7346, 0.6425], ["H", "4e", 0.322, 0.6199, 0.3423], ["N", "4e", 0.168, 0.536, 0.7045], ["Cl", "4e", 0.3404, 0.1324, 0.8433], ["F", "4e", 0.29, 0.1839, 0.551]], "relaxed_in": "r²SCAN+rVV10", "before_relaxation": {"source": "a measured one from the Crystallography Open Database", "space_group": "P2_1/c", "cell": {"a": 7.225, "b": 11.368, "c": 10.337, "beta": 120.91}, "sites": [["C", "4e", 0.1137, 0.0176, 0.0616], ["C", "4e", 0.1965, 0.0335, 0.3098], ["C", "4e", 0.2292, 0.6313, 0.9831], ["C", "4e", 0.2373, 0.5112, 0.956], ["C", "4e", 0.2598, 0.6705, 0.1197], ["C", "4e", 0.2782, 0.067, 0.5711], ["C", "4e", 0.2988, 0.5902, 0.2328], ["C", "4e", 0.3066, 0.0292, 0.7078], ["H", "4e", 0.1238, 0.1043, 0.0721], ["H", "4e", 0.1957, 0.116, 0.2947], ["H", "4e", 0.2023, 0.6868, 0.9066], ["H", "4e", 0.2195, 0.5092, 0.5341], ["H", "4e", 0.2543, 0.7477, 0.6363], ["H", "4e", 0.3198, 0.617, 0.3265], ["N", "4e", 0.1624, 0.536, 0.7037], ["Cl", "4e", 0.3447, 0.1313, 0.8426], ["F", "4e", 0.2895, 0.1832, 0.55]]}}, "values": {"formation_energy_eV_per_atom": -0.128, "energy_above_hull_meV_per_atom": 338, "cohesive_energy_eV_per_atom": 4.99, "band_gap_eV": 3.13, "gap_is_direct": false, "least_direct_gap_eV": 3.23, "density_g_per_cm3": 1.62, "volume_Å3_per_atom": 10.31, "magnetic_order": "none", "covalent_groups_of_non_metals_per_formula_unit": {"C16H12Cl2F2N2": 1}, "dimensions_of_bonding": 0, "is_polar": false, "nearest_neighbours_Å": {"C–H": 1.08, "C–N": 1.27, "C–F": 1.34, "C–C": 1.39, "C–Cl": 1.72}, "neighbours": {"C1": "2 H at 1.10 Å (108° apart), 1 N at 1.44 Å and 1 C at 1.53 Å (N–C–C 110°)", "C2": "1 H at 1.10 Å, 1 N at 1.27 Å and 1 C at 1.46 Å (N–C–C 122°)", "C3, C5 and C7": "1 H at 1.08 Å and 2 C at 1.39 to 1.40 Å (C–C–C 120 to 121°)", "C4": "3 C (1 at 1.39, 1 at 1.40 and 1 at 1.46 Å)", "C6": "1 F at 1.34 Å and 2 C at 1.39 Å", "C8": "2 C at 1.39 Å (120° apart) and 1 Cl at 1.72 Å", "H1, H2, H3, H4, H5 and H6": "1 C at 1.08 to 1.10 Å", "N": "2 C at 1.27 and 1.44 Å (117° apart)", "Cl": "1 C at 1.72 Å", "F": "1 C at 1.34 Å"}, "lowest_mixture_of_other_formulas": [{"formula": "C", "share_of_atoms": 0.456}, {"formula": "NH4Cl", "space_group": "P-43m", "share_of_atoms": 0.235, "formation_energy_eV_per_atom": -0.706, "structure_is_from": "the Materials Project"}, {"formula": "NH4(HF)3F", "space_group": "R3c", "share_of_atoms": 0.176, "formation_energy_eV_per_atom": -1.365, "structure_is_from": "the Materials Project"}, {"formula": "CH4", "space_group": "I-43m", "share_of_atoms": 0.073, "formation_energy_eV_per_atom": -0.258, "structure_is_from": "the Materials Project"}, {"formula": "NH4(HCl)3Cl", "space_group": "R3c", "share_of_atoms": 0.059, "formation_energy_eV_per_atom": -0.674, "structure_is_by_analogy": true}], "energy_above_that_mixture_meV_per_atom": 338}, "measured": ["Measured at 100 K: a = 7.225 Å, b = 11.368 Å, c = 10.337 Å and β = 120.91° (Fun and Kia, Acta Crystallographica E, 2008; COD 2219717). The relaxed volume is 3.7% smaller. In the measured cell, the relaxed fractional coordinates put every atom but H within 0.04 Å of its measured place, and every H within 0.17 Å. A measured place of H is often rough, above all where it was found with X-rays, which hardly see H and put it too near the atom that it is bonded to."], "notes_on_the_results": {"notes": ["DFT reaches this structure both by itself and after a learned potential has taken the relaxation's first steps. No distortion of lower symmetry was looked for, except any that an order of spins or orbitals brings, so the crystal may be unstable against one.", "The strongest bonds, judged by their lengths, form separate C₁₆H₁₂N₂Cl₂F₂ groups, and the shortest contact between those is H–H at 2.44 Å. Between atoms other than H it is Cl–F at 3.13 Å.", "No moments survive from a start with parallel spins.", "The band gap is indirect, from the zone-boundary point k = (0.5, 0, −0.5) to a point near k = (0.05, 0.03, −0.47). The least direct gap lies at a point near k = (0.18, 0, −0.44). Here k is in the reciprocal axes of the conventional cell."]}, "run_times": {"relaxation_and_ground_state": ["The learned potential PET-MAD, first guess at the structure, which DFT may not use (68 atoms): 18 s on 4 vCPUs (Intel Xeon).", "r²SCAN+rVV10 single point, 2 runs (68 atoms, spin-polarised): 36 s (12 k-points) and 39 s (20 k-points) on 16 vCPUs (Intel Xeon).", "r²SCAN+rVV10 relaxation, 4 runs (68 atoms): from 12 s (20 k-points, 2 steps) to 52 s (12 k-points, 11 steps) on 16 vCPUs (Intel Xeon), summing to 2.4 min.", "r²SCAN+rVV10 single point with band energies, 3 runs (68 atoms, 20 k-points): from 21 s (bands at 34 k-points) to 41 s (bands at 70 k-points) on 16 vCPUs (Intel Xeon), summing to 85 s.", "Together these used 83 vCPU-minutes."]}}